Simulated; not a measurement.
{"formula": "Zr7In3", "space_group": "C2/m", "property": "plasma frequency and Fermi velocity", "method": {"name": "r²SCAN", "program": "The DFT code and BoltzTraP2 26.3.1", "known_error": "In our tests on 28 metals, its plasma frequencies missed the measured ones by 13% in the median and were mostly too high, most of all in the magnets Fe and FeSn, at 1.7 and 2.6 times the measured."}, "notes": ["BoltzTraP2 interpolated the bands from 5521 irreducible k-points. The sums over the Fermi surface are at 300 K, without spin–orbit coupling. The plasma frequency is Drude's, unscreened. All electrons are taken to have one mean free path λ, which isn't calculated. Correlations that make electrons heavier are left out."], "values": {"plasma_frequency_eV": 2.59, "rms_fermi_velocity_1e5_m_per_s": 2.36, "resistivity_times_mean_free_path_1e-16_ohm_m2": 18.5, "lowest_plasma_frequency_eV": 2.22, "highest_plasma_frequency_eV": 2.83, "resistivity_times_mean_free_path_along_best_axis_1e-16_ohm_m2": 15.9, "resistivity_times_mean_free_path_along_worst_axis_1e-16_ohm_m2": 23.5}, "structure": {"cell": {"a": 16.196, "b": 4.475, "c": 6.328, "beta": 102.89}, "sites": [["Zr", "2a", 0, 0, 0], ["Zr", "4i", 0.2025, 0, 0.6012], ["Zr", "4i", 0.3952, 0, 0.2001], ["Zr", "4i", 0.4075, 0, 0.6979], ["In", "2c", 0, 0, 0.5], ["In", "4i", 0.1959, 0, 0.1077]], "relaxed_in": "r²SCAN", "starting_structure": "a calculated one from the Alexandria database"}, "ground_state": {"method": "r²SCAN", "program": "dft", "energy_above_hull_meV_per_atom": 42, "magnetic_order": "none"}, "notes_on_the_results": {"notes": ["The plasma frequency is 2.83 eV along b, 2.69 at 9° from [10−1] and 2.22 at 29° from the normal to the ab plane, with a root mean square of 2.59. On their own k-mesh, these sums have 1.03 states per eV and atom at the Fermi level.", "The resistivity times λ is 15.9 × 10⁻¹⁶ Ω m² along b, 17.7 at 8° from [10−1] and 23.5 at 27° from the normal to the ab plane, with a harmonic mean of 18.5."]}, "run_times": {"this_property": ["r²SCAN single point with band energies, 11 runs (10 atoms, 200 k-points): from 10 s (bands at 104 k-points) to 47 s (bands at 1,841 k-points) on 16 vCPUs (AMD EPYC), summing to 4.8 min.", "BoltzTraP2, band interpolation and Boltzmann transport, 4 runs (10 atoms, 7 bands): from 4 s (282 irreducible k-points) to 23 s (1,876 irreducible k-points) on 4 vCPUs (Intel Xeon), summing to 39 s.", "BoltzTraP2, band interpolation and Boltzmann transport (10 atoms, 7 bands, 5,521 irreducible k-points): 57 s on 32 vCPUs (AMD EPYC).", "Together these used 1.8 vCPU-hours."]}}